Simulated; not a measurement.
{"formula": "PdCu3N", "space_group": "Pm-3m", "property": "plasma frequency and Fermi velocity", "method": {"name": "r²SCAN", "program": "The DFT code and BoltzTraP2 26.3.1", "known_error": "In our tests on 28 metals, its plasma frequencies missed the measured ones by 13% in the median and were mostly too high, most of all in the magnets Fe and FeSn, at 1.7 and 2.6 times the measured."}, "notes": ["BoltzTraP2 interpolated the bands from 2109 irreducible k-points. The sums over the Fermi surface are at 300 K, without spin–orbit coupling. The plasma frequency is Drude's, unscreened. All electrons are taken to have one mean free path λ, which isn't calculated. Correlations that make electrons heavier are left out."], "caution": "Some of these results are doubtful; see the notes after them.", "structure": {"cell": {"a": 3.843}, "sites": [["Pd", "1a", 0, 0, 0], ["Cu", "3c", 0, 0.5, 0.5], ["N", "1b", 0.5, 0.5, 0.5]], "relaxed_in": "r²SCAN", "starting_structure": "a calculated one from the Open Quantum Materials Database"}, "values": {"plasma_frequency_eV": 1.22, "rms_fermi_velocity_1e5_m_per_s": 3.52, "resistivity_times_mean_free_path_1e-16_ohm_m2": 130}, "ground_state": {"method": "r²SCAN", "program": "dft", "energy_above_hull_meV_per_atom": 131, "magnetic_order": "none"}, "notes_on_the_results": {"notes": ["In this method it has few carriers, whose number rests on a slight overlap of the bands, so these figures are only rough.", "The remaining notes are on the crystal's structure and ground state.", "The ground state's bands, in r²SCAN, touch or overlap only slightly, and that functional can close a real gap."]}, "run_times": {"this_property": ["r²SCAN single point with band energies, 8 runs (5 atoms, 686 k-points): from 11 s (bands at 60 k-points) to 35 s (bands at 819 k-points) on 4 vCPUs, summing to 2.5 min.", "r²SCAN single point with band energies, 2 runs (5 atoms, 686 k-points): 8 s (bands at 1,055 k-points) and 8 s (bands at 1,054 k-points) on 16 vCPUs (AMD EPYC).", "BoltzTraP2, band interpolation and Boltzmann transport, 5 runs (5 atoms): from 5 s (2 bands, 60 irreducible k-points) to 68 s (4 bands, 2,109 irreducible k-points) on 4 vCPUs (AMD EPYC), summing to 1.7 min.", "Together these used 21 vCPU-minutes."]}}